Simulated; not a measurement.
{"formula": "MgFeGe2O6", "space_group": "P2_1/c", "property": "band gap", "method": {"name": "HSE06, without phonons or spin–orbit coupling", "program": "dft", "known_error": "In our tests on 44 magnetic insulators of 3d metals, HSE06 missed the measured gap, mostly an edge of absorption, by 0.7 eV on average, and was usually too wide."}, "notes": ["Coordinates of k are in the reciprocal axes of the conventional cell.", "The remaining notes are on the crystal's structure and ground state.", "r²SCAN+U can choose the wrong magnetic order, or give one to a crystal that really has none."], "structure": {"cell": {"a": 9.825, "b": 9.044, "c": 5.387, "beta": 104.83}, "sites": [["Mg", "4e", 0.2417, 0.0117, 0.4477], ["Fe", "4e", 0.2469, 0.6565, 0.4548], ["Ge", "4e", 0.0567, 0.1624, 0.8282], ["Ge", "4e", 0.456, 0.1565, 0.2569], ["O", "4e", 0.1104, 0.1769, 0.175], ["O", "4e", 0.1271, 0.6624, 0.7505], ["O", "4e", 0.1401, 0.0179, 0.7249], ["O", "4e", 0.362, 0.6535, 0.1698], ["O", "4e", 0.3681, 0.509, 0.6979], ["O", "4e", 0.3862, 0.2071, 0.5224]], "relaxed_in": "r²SCAN+U (U = 2.5 eV on Fe)", "starting_structure": "a calculated one from the Materials Project"}, "values": {"band_gap_eV": 1.9, "gap_type": "direct", "valence_top_at": "Γ", "conduction_bottom_at": "Γ", "least_direct_gap_eV": 1.9, "sizes_of_the_largest_moments_within_atomic_spheres_μB": {"Fe": 3.44}}, "ground_state": {"method": "r²SCAN+U", "program": "dft", "energy_above_hull_meV_per_atom": 18, "band_gap_eV": 1.39, "magnetic_order": "antiferromagnetic"}, "notes_on_the_results": {"notes": ["The valence bands are as high at the zone-boundary point k = (0.5, 0.5, 0), to within 0.01 eV.", "The remaining notes are on the crystal's structure and ground state.", "Another structure of this formula, one from the Materials Project in space group C2/c, lies 9 meV per atom below the crystal."]}, "run_times": {"this_property": ["HSE06 single point with band energies (40 atoms, 20 k-points, bands at 6 k-points, spin-polarised): 2.5 min on 32 vCPUs (Intel Xeon)."]}}